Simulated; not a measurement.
{"formula": "LiI", "space_group": "Fm-3m", "property": "the optical frequencies, with the atoms that move in each", "method": {"name": "lattice dynamics at Γ, starting from the crystal as relaxed in rVV10", "program": "VASP 6.6.1", "run_in": "rVV10", "as_run": ["VASP calculated the vibrations at Γ from displacements in rVV10, for the relaxed crystal."], "in_general": "The harmonic frequencies at the zone centre of the primitive cell are calculated in the ground state's own method and magnetic order, for a metal or an insulator. They leave out the longitudinal shift, anharmonicity and the rest of the zone, so they can't show that a crystal is stable. Against 15 or more crystals' measurements, r²SCAN's and HSE06's highest frequency was typically 2 or 3% off, more if soft. Our DFT code gives the force constants, or VASP the forces on displaced atoms, from which our own scripts take them. The scripts impose the crystal's symmetry and the acoustic sum rule, and find the modes."}, "notes": ["VASP calculated the vibrations at Γ from displacements in rVV10, for the relaxed crystal."], "structure": {"cell": {"a": 6.006}, "sites": [["Li", "4a", 0, 0, 0], ["I", "4b", 0.5, 0.5, 0.5]], "relaxed_in": "rVV10", "starting_structure": "a measured one from the Crystallography Open Database"}, "values": {"lowest_optical_vibration_at_Γ_in_cm⁻¹": 130, "highest_vibration_at_Γ_without_the_longitudinal_shift_in_cm⁻¹": 130}, "notes_on_the_results": {"notes": ["Optical vibrations at Γ in cm⁻¹: 130 (×3). Its kinetic energy is 95% Li. In a polar crystal these are the transverse frequencies.", "Each element's frequency in cm⁻¹, if one of its atoms moved in every primitive cell, all in step, with the other atoms held, as a root mean square over sites and directions: Li 127 and I 30. The root mean square of all the frequencies at Γ, with the three acoustic ones as zero, is 92 cm⁻¹."]}, "run_times": {"this_calculation": ["VASP, rVV10 forces in one displaced cell for Γ phonons, 2 runs (2 atoms, 6×6×6 k-mesh): 18 to 21 s each on 16 vCPUs (AMD EPYC)."]}}